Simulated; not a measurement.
{"formula": "C12H10ClF3O3", "space_group": "P-1", "property": "band gap", "method": {"name": "HSE06, without phonons or spin–orbit coupling, but for the values that name the coupling", "program": "dft", "known_error": ""}, "notes": ["Coordinates of k are in the reciprocal axes of the conventional cell."], "structure": {"cell": {"a": 8.101, "b": 8.63, "c": 9.579, "alpha": 76.29, "beta": 67.58, "gamma": 81.46}, "sites": [["C", "2i", 0.1034, 0.189, 0.0782], ["C", "2i", 0.146, 0.3354, 0.2546], ["C", "2i", 0.1512, 0.1971, 0.2127], ["C", "2i", 0.1627, 0.2531, 0.5198], ["C", "2i", 0.1848, 0.3646, 0.3819], ["C", "2i", 0.1958, 0.2931, 0.6375], ["C", "2i", 0.2382, 0.5156, 0.3695], ["C", "2i", 0.2527, 0.4426, 0.6232], ["C", "2i", 0.2733, 0.5561, 0.4881], ["C", "2i", 0.3527, 0.7513, 0.5842], ["C", "2i", 0.394, 0.7713, 0.9879], ["C", "2i", 0.4094, 0.6453, 0.1198], ["H", "2i", 0.11, 0.4406, 0.1813], ["H", "2i", 0.1139, 0.138, 0.5358], ["H", "2i", 0.177, 0.2064, 0.7435], ["H", "2i", 0.2308, 0.7424, 0.6866], ["H", "2i", 0.2823, 0.4686, 0.716], ["H", "2i", 0.2554, 0.8111, 1.0045], ["H", "2i", 0.4665, 0.8728, -0.0226], ["H", "2i", 0.3877, 0.8751, 0.5422], ["H", "2i", 0.4613, 0.6768, 0.6123], ["H", "2i", 0.4577, 0.7236, 0.8827], ["O", "2i", 0.2482, 0.6315, 0.2393], ["O", "2i", 0.324, 0.7057, 0.4616], ["O", "2i", 0.4578, 0.4357, 0.8747], ["Cl", "2i", 0.2192, 0.0109, 0.2945], ["F", "2i", 0.0426, 0.3306, 0.0159], ["F", "2i", 0.0257, 0.9141, 0.8802], ["F", "2i", 0.2444, 0.1357, 0.9656]], "relaxed_in": "r²SCAN+rVV10", "starting_structure": "a measured one from the Crystallography Open Database"}, "values": {"band_gap_eV": 3.85, "gap_type": "direct", "valence_top_at": "zone-boundary point k = (0.5, 0.5, 0.5)", "conduction_bottom_at": "zone-boundary point k = (0.5, 0.5, 0.5)", "least_direct_gap_eV": 3.85, "band_gap_with_spin_orbit_eV": 3.85}, "ground_state": {"method": "r²SCAN+rVV10", "program": "dft", "energy_above_hull_meV_per_atom": 296, "band_gap_eV": 3.06, "magnetic_order": "none"}, "notes_on_the_results": {"notes": ["The valence bands are as high at the zone-boundary point k = (0.5, 0.5, 0), to within 0.01 eV.", "Spin–orbit coupling doesn't change the gap in r²SCAN on this structure, and so is taken not to change HSE06's.", "The remaining notes are on the crystal's structure and ground state.", "Its volume ends 10% smaller than in the measured structure from which it began. The calculation leaves out thermal and zero-point expansion."]}, "run_times": {"this_property": ["HSE06 single point with band energies (58 atoms, 12 k-points, bands at 8 k-points): 1.8 min on 32 vCPUs (Intel Xeon).", "r²SCAN single point, 2 runs (58 atoms): 10 s (18 k-points) and 14 s (80 k-points) on 16 vCPUs (AMD EPYC).", "r²SCAN single point with band energies, 2 runs (58 atoms, 18 k-points): 20 s (bands at 53 k-points) and 24 s (bands at 98 k-points) on 16 vCPUs (AMD EPYC).", "r²SCAN+SOC single point with band energies (58 atoms, 18 k-points, with a search for the band edges over many further k-points): 25 s on 16 vCPUs (AMD EPYC).", "Together these used 83 vCPU-minutes.", "Of these, the runs added for a study of the band edges with spin–orbit coupling (methods run: r²SCAN, r²SCAN+SOC) used 25 vCPU-minutes.", "A calculation may also rest on runs that weren't added for it."]}}